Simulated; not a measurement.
{"formula": "La2PtSe", "space_group": "P6_3/mmc", "property": "plasma frequency and Fermi velocity", "method": {"name": "r²SCAN+rVV10", "program": "The DFT code and BoltzTraP2 26.3.1", "known_error": "In our tests on 28 metals, its plasma frequencies missed the measured ones by 13% in the median and were mostly too high, most of all in the magnets Fe and FeSn, at 1.7 and 2.6 times the measured."}, "notes": ["BoltzTraP2 interpolated the bands from 8970 irreducible k-points. The sums over the Fermi surface are at 300 K, without spin–orbit coupling. The plasma frequency is Drude's, unscreened. All electrons are taken to have one mean free path λ, which isn't calculated. Correlations that make electrons heavier are left out."], "structure": {"cell": {"a": 4.161, "c": 15.168}, "sites": [["La", "4f", "1/3", "2/3", 0.613], ["Pt", "2a", 0, 0, 0], ["Se", "2c", "1/3", "2/3", 0.25]], "relaxed_in": "r²SCAN+rVV10", "starting_structure": "a calculated one from the Alexandria database"}, "values": {"plasma_frequency_eV": 1.56, "rms_fermi_velocity_1e5_m_per_s": 3.28, "resistivity_times_mean_free_path_1e-16_ohm_m2": 68.7, "lowest_plasma_frequency_eV": 0.78, "highest_plasma_frequency_eV": 1.83, "resistivity_times_mean_free_path_along_best_axis_1e-16_ohm_m2": 50.3, "resistivity_times_mean_free_path_along_worst_axis_1e-16_ohm_m2": 258}, "ground_state": {"method": "r²SCAN+rVV10", "program": "dft", "energy_above_hull_meV_per_atom": 92, "magnetic_order": "none"}, "notes_on_the_results": {"notes": ["The plasma frequency is 1.83 eV in the ab plane and 0.78 along c, with a root mean square of 1.56. On their own k-mesh, these sums have 0.25 states per eV and atom at the Fermi level.", "The resistivity times λ is 50.3 × 10⁻¹⁶ Ω m² in the ab plane and 258 along c, with a harmonic mean of 68.7."]}, "run_times": {"this_property": ["r²SCAN+rVV10 single point with band energies (8 atoms, 300 k-points, bands at 32 k-points): 20 s on 4 vCPUs (Intel Xeon).", "r²SCAN+rVV10 single point with band energies, 18 runs (8 atoms, 300 k-points): from 10 s (bands at 90 k-points) to 72 s (bands at 1,495 k-points) on 16 vCPUs, summing to 11 min.", "BoltzTraP2, band interpolation and Boltzmann transport, 5 runs (8 atoms): from 3 s (5 bands, 32 irreducible k-points) to 21 s (5 bands, 1,288 irreducible k-points) on 4 vCPUs (AMD EPYC), summing to 37 s.", "BoltzTraP2, band interpolation and Boltzmann transport, 2 runs (8 atoms, 5 bands): 65 s (3,168 irreducible k-points) and 8.1 min (8,970 irreducible k-points) on 32 vCPUs (AMD EPYC).", "Together these used 7.9 vCPU-hours."]}}